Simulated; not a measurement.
{"formula": "Rh2CrAl", "space_group": "Fm-3m", "property": "orbital make-up of the electronic states", "method": {"name": "r²SCAN, with Löwdin's projections of the states", "program": "our DFT code", "known_error": "In our tests on 61 crystals, our DFT code and VASP agreed within 0.05 eV on a centre and 1 point on a share nine times in ten, but another choice of orbitals often changes a share by 10 to 60% of itself, and typically moves a centre by 0.1 eV, or by 0.3 for an early metal's d and 0.7 for a metal's p."}, "notes": ["Our DFT code projects the states on free atoms' orbitals, made orthogonal by Löwdin's method, and our own script averages over energy, so counts and shares are approximate.", "A shell's centre is the mean energy of the middle 80% of its filled states, over all its element's atoms, and its marks are the means around their 10% and 90% points. Its count includes its share of the bonds, so a formally empty shell has one too.", "Energies are from the Fermi level, and states are counted down to −12 eV, or −17 for Cr 3d and Al 3p. A shell may have gaps between its marks, so its centre is a mean and needn't be a level. Weight in a distant band can pull a mark far out, and the centre too.", "Densities of states are of both spins, and are converged to about 5%, except beside narrow peaks and in dips. Those at the Fermi level are averaged over about 0.1 eV, so beside a steep edge they take in its tail.", "The rest of the states lies in shells that aren't named, such as most elements' outer s, or in no orbital, as between the atoms. Most metals' empty p shells aren't projected on, so their neighbours' counts and shares take in part of that weight.", "The remaining notes are on the crystal's structure and ground state.", "r²SCAN puts the magnetic metals Cr, Fe and Co too low in energy beside many of their compounds, so one that has been made can seem unstable, most of all where that element is among its competing phases.", "r²SCAN can give a metal moments that are too large, or that the real one lacks, and can choose the wrong order."], "caution": "The crystal's structure or ground state is in some doubt; see the notes after the results.", "values": {"filled_shells": {"Rh 4d": {"electrons_per_atom": 8.4, "centre_eV": -3.15, "lower_mark_eV": -5.1, "upper_mark_eV": -1.3}, "Cr 3d": {"electrons_per_atom": 4.8, "centre_eV": -2.19, "lower_mark_eV": -4.9, "upper_mark_eV": -0.5}, "Al 3p": {"electrons_per_atom": 2.2, "centre_eV": -3.94, "lower_mark_eV": -6.0, "upper_mark_eV": -1.2}}, "states_at_the_fermi_level_per_eV_per_atom": 1.03, "mean_states_per_eV_per_atom_in_ranges_from_the_fermi_level": {"−1.5 to 0 eV": 0.76, "−0.3 to 0 eV": 0.83, "0 to 0.3 eV": 0.77, "0 to 1.5 eV": 0.59}, "shares_at_the_fermi_level_percent": {"Rh 4d": 54, "Cr 3d": 41, "Al 3p": 3, "the rest": 2}, "states_at_the_fermi_level_per_eV_per_atom_of_its_element": {"Rh 4d": 1.12, "Cr 3d": 1.69, "Al 3p": 0.13}}, "structure": {"cell": {"a": 6.007}, "sites": [["Rh", "8c", 0.25, 0.25, 0.25], ["Cr", "4a", 0, 0, 0], ["Al", "4b", 0.5, 0.5, 0.5]], "relaxed_in": "r²SCAN", "starting_structure": "a calculated one from the Alexandria database"}, "ground_state": {"method": "r²SCAN", "program": "our DFT code", "energy_above_hull_meV_per_atom": 17, "magnetic_order": "antiferromagnetic"}, "notes_on_the_results": {"notes": ["Within 1.5 eV of the Fermi level the density of states, per eV and atom and averaged over about 0.1 eV, is highest (1.43) at −0.75 eV. It stays above half of that from −1.13 to −0.63 eV. Within 1.5 eV of the Fermi level it is lowest (0.008) at −0.40 eV.", "The remaining notes are on the crystal's structure and ground state.", "The crystal's relaxation began in space group I4/mmm with 4 atoms in the primitive cell, and ended within 0.03 Å of the higher symmetry of space group Fm-3m.", "In its magnetic order, a distortion strains the crystal by up to 0.2%, which is averaged out in the structure that is given."]}, "run_times": {"this_property": ["Our DFT code, r²SCAN single point with density of states (8 atoms, 500 k-points, 3,240-point k-mesh for the density of states, spin-polarised): 47 s on 16 vCPUs (Intel Xeon)."]}}